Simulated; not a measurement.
{"formula": "C14H20O5", "space_group": "P2_1", "property": "effective masses", "method": {"name": "r²SCAN+rVV10 without spin–orbit coupling or phonons, as the bare bands' conductivity masses, averaged over each edge's carriers at 300 K", "program": "The DFT code and BoltzTraP2 26.3.1"}, "notes": ["A carrier's mass is the harmonic mean over directions.", "The distance to the next band is the least at one k-point, among the states within 0.1 eV of the edge.", "A density-of-states mass gives the effective density of states at 300 K, and can lie under the conductivity mass where a band isn't parabolic.", "Values are capped at 50 mₑ. A heavier mass is only rough, and the interpolation's noise can make it far too light.", "Coordinates of k are in the reciprocal axes of the conventional cell.", "The remaining notes are on the crystal's structure and ground state.", "In a crystal of molecules, the gap in r²SCAN+rVV10 was typically 35 to 45% narrower than by G₀W₀ in our tests."], "caution": "Some of these results are doubtful; see the notes after them.", "structure": {"cell": {"a": 8.629, "b": 6.146, "c": 11.831, "beta": 100.09}, "sites": [["C", "2a", 0.0165, 0, 0.0866], ["C", "2a", 0.0403, 0.8208, 0.8118], ["C", "2a", 0.0919, 0.6296, 0.8699], ["C", "2a", 0.1177, 0.3798, 0.2024], ["C", "2a", 0.1232, 0.7107, 0.4637], ["C", "2a", 0.1427, 0.9049, 0.3899], ["C", "2a", 0.1737, 0.0606, 0.0993], ["C", "2a", 0.2253, 0.2504, 0.1582], ["C", "2a", 0.2597, 0.5497, 0.8826], ["C", "2a", 0.2819, 0.4149, 0.7782], ["C", "2a", 0.2785, 0.4482, 0.5765], ["C", "2a", 0.4288, 0.3192, 0.5845], ["C", "2a", 0.4367, 0.2876, 0.7947], ["C", "2a", 0.4451, 0.1606, 0.6848], ["H", "2a", 0.0226, 0.3509, 0.9585], ["H", "2a", 0.0297, 0.9823, 0.3585], ["H", "2a", 0.0375, 0.5937, 0.4188], ["H", "2a", 0.0839, 0.7612, 0.5428], ["H", "2a", 0.1234, 0.9221, 0.7769], ["H", "2a", 0.157, 0.5284, 0.248], ["H", "2a", 0.1934, 0.8587, 0.3152], ["H", "2a", 0.1743, 0.3419, 0.5598], ["H", "2a", 0.1841, 0.2979, 0.7608], ["H", "2a", 0.2193, 1.0244, 0.4397], ["H", "2a", 0.2543, 0.9605, 0.0611], ["H", "2a", 0.2814, 0.4397, 0.9565], ["H", "2a", 0.3481, 0.2981, 0.1678], ["H", "2a", 0.3501, 0.8612, 0.6798], ["H", "2a", 0.3945, 0.0112, 0.8729], ["H", "2a", 0.4393, 0.6989, 0.975], ["H", "2a", 0.431, 0.232, 0.5046], ["H", "2a", 0.4424, 0.5745, 0.3069], ["H", "2a", 0.4723, 0.9328, 0.4028], ["H", "2a", 0.4657, 0.9035, 0.189], ["O", "2a", 0.2763, 0.5595, 0.6834], ["O", "2a", 0.2734, 0.6052, 0.4924], ["O", "2a", 0.3168, 0.0109, 0.6655], ["O", "2a", 0.3726, 0.7219, 0.8997], ["O", "2a", 0.4511, 0.1484, 0.8918]], "relaxed_in": "r²SCAN+rVV10", "starting_structure": "a measured one from the Crystallography Open Database"}, "values": {"electron_mass_mₑ": 4.3, "electron_masses_by_direction_mₑ": {"along b": 1.6, "at 3° from the normal to the ab plane": 28, "at 3° from a": "over 50"}, "electron_density_of_states_mass_mₑ": 5.1, "effective_density_of_conduction_states_at_300_K_per_cm3": 2.9e+20, "conduction_bottom_at": "zone-boundary point k = (0.5, 0, −0.5)", "distance_to_the_next_conduction_band_eV": 0.32, "hole_mass_mₑ": 36, "hole_masses_by_direction_mₑ": {"along b": 17, "at 17° from a": "over 50", "at 17° from the normal to the ab plane": "over 50"}, "hole_density_of_states_mass_mₑ": 18, "effective_density_of_valence_states_at_300_K_per_cm3": 2e+21, "valence_top_at": "zone-boundary point k = (0.5, 0.5, −0.5)", "distance_to_the_next_valence_band_eV": 0.0}, "ground_state": {"method": "r²SCAN+rVV10", "program": "dft", "energy_above_hull_meV_per_atom": 173, "magnetic_order": "none"}, "notes_on_the_results": {"notes": ["Electrons, whose edge lies at the zone-boundary point k = (0.5, 0, −0.5): 1.56 mₑ along b, 28.5 at 3° from the normal to the ab plane and 72 at 3° from a, with a harmonic mean of 4.34. Their density-of-states mass, with all bands and valleys, is 5.11 mₑ. At the edge's own wavevector, the next band lies 0.54 eV higher. Among the states within 0.1 eV of the edge, that vertical distance falls to about 0.32 eV.", "Holes, whose edge lies at the zone-boundary point k = (0.5, 0.5, −0.5): 16.7 mₑ along b, 57 at 17° from a and 200 at 17° from the normal to the ab plane, with a harmonic mean of 36.5. Their density-of-states mass, with all bands and valleys, is 18.3 mₑ. Two bands meet at the edge, to within 5 meV.", "HSE06 puts the valence top at zone-boundary point k = (0.5, 0, −0.5), so the holes' masses may differ from these.", "The remaining notes are on the crystal's structure and ground state.", "Its volume ends 8% smaller than in the measured structure from which it began. The calculation leaves out thermal and zero-point expansion."], "on_the_method": {"known_error": "We have no test on crystals of molecules or on bands as narrow as its electrons' and holes', whose masses depend strongly on the functional, and whose real carriers often hop as small polarons."}}, "run_times": {"this_property": ["r²SCAN+rVV10 single point with band energies, 6 runs (78 atoms, 18 k-points): from 13 s (bands at 1 k-point) to 5.4 min (bands at 320 k-points) on 16 vCPUs, summing to 10 min.", "BoltzTraP2, band interpolation and Boltzmann transport (78 atoms, 9 bands, 430 irreducible k-points): 4 s on 4 vCPUs (Intel Xeon).", "Together these used 2.8 vCPU-hours."]}}